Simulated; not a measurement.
{"formula": "Y2CBr2", "space_group": "R-3m", "property": "band gap", "method": {"name": "HSE06, without phonons or spin–orbit coupling, but for the values that name the coupling", "program": "dft", "known_error": "In our tests on 150 semiconductors to which it gave 1 to 4 eV, HSE06 missed the measured gap by 0.3 eV on average, and was up to about 1 eV too narrow in ionic ones."}, "notes": ["Coordinates of k are in the reciprocal axes of the conventional cell."], "values": {"band_gap_eV": 1.58, "gap_type": "indirect", "valence_top_at": "Γ", "conduction_bottom_at": "zone-boundary point k = (0.5, 0, 0.5)", "least_direct_gap_eV": 1.66, "least_direct_gap_at": "zone-boundary point k = (0.5, 0, 0.5)", "band_gap_with_spin_orbit_eV": 1.55}, "structure": {"cell": {"a": 3.75, "c": 29.093}, "sites": [["Y", "6c", 0, 0, 0.3791], ["C", "3a", 0, 0, 0], ["Br", "6c", 0, 0, 0.2216]], "relaxed_in": "r²SCAN+rVV10", "starting_structure": "a calculated one from the Materials Cloud three-dimensional crystals database, as copied in the data set Massive Atomic Diversity"}, "ground_state": {"method": "r²SCAN+rVV10", "program": "dft", "energy_above_hull_meV_per_atom": 0, "band_gap_eV": 1.14, "magnetic_order": "none"}, "notes_on_the_results": {"notes": ["The gap with spin–orbit coupling is HSE06's, less the 0.03 eV that the coupling takes from the gap in r²SCAN on this structure."]}, "run_times": {"this_property": ["HSE06 single point with band energies (5 atoms, 128 k-points, bands at 1 k-point): 12 s on 16 vCPUs (AMD EPYC).", "r²SCAN single point, 2 runs (5 atoms): 5 s (100 k-points) and 6 s (432 k-points) on 4 vCPUs (AMD EPYC).", "r²SCAN single point with band energies, 2 runs (5 atoms, 100 k-points): 5 s (bands at 35 k-points) and 6 s (bands at 81 k-points) on 4 vCPUs (AMD EPYC).", "r²SCAN+SOC single point with band energies (5 atoms, 100 k-points, with a search for the band edges over many further k-points): 7 s on 16 vCPUs (AMD EPYC).", "Together these used 6.5 vCPU-minutes.", "Of these, the runs added for a study of the band edges with spin–orbit coupling (methods run: r²SCAN, r²SCAN+SOC) used 3.3 vCPU-minutes.", "A calculation may also rest on runs that weren't added for it."]}}